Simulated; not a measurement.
{"formula": "MoPd9Cu2", "space_group": "P4/mmm", "property": "orbital make-up of the electronic states", "method": {"name": "r²SCAN, with Löwdin's projections of the states", "program": "our DFT code", "known_error": "In our tests on 61 crystals, our DFT code and VASP agreed within 0.05 eV on a centre and 1 point on a share nine times in ten, but another choice of orbitals often changes a share by 10 to 60% of itself, and typically moves a centre by 0.1 eV, or by 0.3 for an early metal's d and 0.7 for a metal's p."}, "notes": ["Our DFT code projects the states on free atoms' orbitals, made orthogonal by Löwdin's method, and our own script averages over energy, so counts and shares are approximate.", "A shell's centre is the mean energy of the middle 80% of its filled states, over all its element's atoms, and its marks are the means around their 10% and 90% points. Its count includes its share of the bonds, so a formally empty shell has one too.", "Energies are from the Fermi level, and states are counted down to −12 eV, or −17 for Mo 4d. A shell may have gaps between its marks, so its centre is a mean and needn't be a level. Weight in a distant band can pull a mark far out, and the centre too.", "Densities of states are of both spins, and are converged to about 5%, except beside narrow peaks and in dips. Those at the Fermi level are averaged over about 0.1 eV, so beside a steep edge they take in its tail.", "The rest of the states lies in shells that aren't named, such as most elements' outer s, or in no orbital, as between the atoms. Most metals' empty p shells aren't projected on, so their neighbours' counts and shares take in part of that weight."], "values": {"filled_shells": {"Mo 4d": {"electrons_per_atom": 5.0, "centre_eV": -3.17, "lower_mark_eV": -5.5, "upper_mark_eV": -0.4}, "Pd 4d": {"electrons_per_atom": 9.3, "centre_eV": -2.9, "lower_mark_eV": -5.0, "upper_mark_eV": -0.7}, "Cu 3d": {"electrons_per_atom": 9.8, "centre_eV": -2.03, "lower_mark_eV": -3.6, "upper_mark_eV": -0.8}}, "states_at_the_fermi_level_per_eV_per_atom": 0.93, "mean_states_per_eV_per_atom_in_ranges_from_the_fermi_level": {"−1.5 to 0 eV": 1.5, "−0.3 to 0 eV": 1.17, "0 to 0.3 eV": 0.84, "0 to 1.5 eV": 0.58}, "shares_at_the_fermi_level_percent": {"Pd 4d": 68, "Mo 4d": 14, "Cu 3d": 5, "the rest": 12}, "states_at_the_fermi_level_per_eV_per_atom_of_its_element": {"Mo 4d": 1.61, "Pd 4d": 0.84, "Cu 3d": 0.3}}, "structure": {"cell": {"a": 3.873, "c": 11.527}, "sites": [["Mo", "1a", 0, 0, 0], ["Pd", "1c", 0.5, 0.5, 0], ["Pd", "2e", 0, 0.5, 0.5], ["Pd", "2h", 0.5, 0.5, 0.3327], ["Pd", "4i", 0, 0.5, 0.1656], ["Cu", "2g", 0, 0, 0.3382]], "relaxed_in": "r²SCAN", "starting_structure": "a calculated one from the Alexandria database"}, "ground_state": {"method": "r²SCAN", "program": "our DFT code", "energy_above_hull_meV_per_atom": 44, "magnetic_order": "none"}, "notes_on_the_results": {"notes": ["Within 1.5 eV of the Fermi level the density of states, per eV and atom and averaged over about 0.1 eV, is highest (2.13) at the lower end of that range. Within 1.5 eV of the Fermi level it is lowest (0.25) at +1.30 eV."]}, "run_times": {"this_property": ["Our DFT code, r²SCAN single point with density of states (12 atoms, 243 k-points, 1,734-point k-mesh for the density of states): 23 s on 16 vCPUs (Intel Xeon)."]}}